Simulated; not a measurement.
{"formula": "HoOCl", "space_group": "P4/nmm", "property": "Seebeck coefficient against doping and temperature", "of": {"carriers": "holes"}, "method": {"name": "Boltzmann equation at a constant relaxation time, on HSE06's bands without spin–orbit coupling, as our own script fitted them to its levels and r²SCAN's", "program": "Our DFT code and BoltzTraP2 26.3.1", "known_error": "In our only tests with gaps over 1 eV in r²SCAN, on three oxides and TiCoSb, whose gaps reach 2.2 eV, it fell short of all 14 measured coefficients, typically by a third. Those tests were with spin–orbit coupling."}, "notes": ["BoltzTraP2 interpolated the bands from 195 k-points that symmetry leaves distinct, and misses further points near the edges by about 2 meV.", "Each mass is that of one parabolic band with as many holes and the same conductivity or Seebeck coefficient.", "The values without an axis are for grains of all orientations side by side.", "While one sign of carrier conducts, the coefficient depends on how the relaxation time changes with energy, and not on its length. The second set of values has scattering in proportion to the density of states, which in doped crystals missed measurements by more, nearly always falling short, and sometimes had the wrong sign.", "Doping only moves the Fermi level in the static crystal's bands, which is crude at 10²¹ per cm³. Phonon drag and polarons are left out, and whether the crystal can be so doped or so heated isn't calculated.", "The remaining notes are on the crystal's structure and ground state.", "A real form can lie above another if it is made at high pressure or temperature. DFT can also misrank two forms, as r²SCAN puts rutile above anatase, and hcp Co above bcc.", "Ho is calculated as trivalent, with its 4f electrons held in the core, so their moment and levels are left out. Its PAW file is pslibrary's, regenerated with an added f projector that was set by agreement with VASP.", "The gap in r²SCAN is usually too narrow, but the 4f levels that are left out, above all Pr's and Tb's, can really lie inside a wide gap, and make the real one narrower still."], "caution": "Some of these results are doubtful; see the notes after them.", "structure": {"origin_choice": 2, "cell": {"a": 3.851, "c": 6.69}, "sites": [["Ho", "2c", 0.25, 0.25, 0.1661], ["O", "2a", 0.75, 0.25, 0], ["Cl", "2c", 0.25, 0.25, 0.6309]], "relaxed_in": "r²SCAN", "starting_structure": "a measured one from the Crystallography Open Database"}, "values": {"net_doping_per_cm3": [1e+18, 1e+19, 1e+20, 1e+21], "seebeck_coefficient_microvolt_per_K": {"300 K": [660, 462, 272, 132], "600 K": [788, 590, 394, 212], "900 K": [846, 648, 450, 258]}, "seebeck_coefficient_with_scattering_by_density_of_states_microvolt_per_K": {"300 K": [578, 381, 190, 45], "600 K": [690, 491, 296, 125], "900 K": [762, 564, 367, 184]}, "seebeck_coefficient_by_axis_microvolt_per_K": {"a": {"300 K": [659, 461, 271, 130], "600 K": [787, 589, 393, 212], "900 K": [845, 647, 449, 257]}, "c": {"300 K": [663, 466, 276, 137], "600 K": [791, 593, 397, 214], "900 K": [850, 652, 454, 261]}}, "conductivity_over_relaxation_time_1e18_per_ohm_m_s": {"300 K": [0.02, 0.2, 2.0, 18], "600 K": [0.017, 0.17, 1.7, 16], "900 K": [0.014, 0.14, 1.4, 14]}, "conductivity_over_relaxation_time_by_axis_1e18_per_ohm_m_s": {"a": {"300 K": [0.023, 0.23, 2.3, 20], "600 K": [0.019, 0.19, 1.9, 18], "900 K": [0.016, 0.16, 1.6, 16]}, "c": {"300 K": [0.014, 0.14, 1.4, 13], "600 K": [0.012, 0.12, 1.2, 11], "900 K": [0.01, 0.1, 1.0, 10]}}, "fermi_level_below_the_valence_band_top_eV": {"300 K": [-0.13, -0.07, 0.0, 0.09], "600 K": [-0.33, -0.21, -0.09, 0.05], "900 K": [-0.56, -0.38, -0.2, -0.01]}, "conductivity_mass_in_electron_masses": {"300 K": [1.4, 1.4, 1.4, 1.6], "600 K": [1.7, 1.7, 1.7, 1.8], "900 K": [2.0, 2.0, 2.0, 2.0]}, "seebeck_mass_in_electron_masses": {"300 K": [3.6, 3.6, 3.8, 5.1], "600 K": [4.9, 4.9, 5.0, 5.3], "900 K": [5.1, 5.1, 5.1, 5.2]}, "highest_power_factor_over_relaxation_time_1e10_W_per_m_K2_s": {"300 K": 31, "600 K": 71, "900 K": 92}, "doping_at_that_power_factor_per_cm3": {"300 K": 1e+21, "600 K": 1e+21, "900 K": 1e+21}, "seebeck_coefficient_at_that_power_factor_microvolt_per_K": {"300 K": 132, "600 K": 212, "900 K": 258}, "gap_of_these_bands_eV": 6.58}, "ground_state": {"method": "r²SCAN", "program": "our DFT code", "energy_above_hull_meV_per_atom": 24, "magnetic_order_without_4f_moments": "none"}, "notes_on_the_results": {"notes": ["The bands are r²SCAN's, corrected by a fit to HSE06's own levels at 80 k-points. Near the edges the fit misses a point that is left out of it by about 10 meV, on average.", "The bands have a gap of 6.58 eV, against a gap of 5.71 eV in r²SCAN. The 4f electrons of Ho are held in the core. That leaves out their moments, which would scatter the carriers, and their levels, which may lie in the gap and trap them.", "Within 0.3 eV of their top, the valence bands have maxima at Γ (one valley, shared by 2 bands), at a point near k = (0.32, 0, 0.5) (4 valleys, 0.08 eV lower) and at a point near k = (0.24, 0, 0.5) (4 valleys, 0.17 eV lower). Here k is in the reciprocal axes of the conventional cell. Valleys with a barrier of under 15 meV between them count as one.", "These bands leave out spin–orbit coupling, which our DFT code can't give with the PAW files that we made to hold 4f in the core. It would change the coefficient wherever it splits or moves a band's edge, and may well split the holes', which several bands share. In VASP's r²SCAN, the bands have a gap of 5.68 eV with it, and a gap of 5.75 eV without.", "The highest power factor is sought among the dopings of 10¹⁷ to 10²¹ per cm³ that give the coefficient the carriers' own sign, and leave the Fermi level within 0.5 eV of the gap. At 300, 600 and 900 K it is still rising at one of those limits.", "The remaining notes are on the crystal's structure and ground state.", "The crystal lies 24 meV per atom above another structure of this formula, one built by analogy with a form of DyOCl, in space group R-3m."]}, "run_times": {"this_property": ["Our DFT code, r²SCAN single point with band energies, 5 runs (6 atoms, 100 k-points): from 4 s (bands at 28 k-points) to 8 s (bands at 135 k-points) on 4 vCPUs (AMD EPYC), summing to 30 s.", "Gaussian-process model of a hybrid's correction to the bands, 4 runs: 1 to 2 s each on 4 vCPUs (AMD EPYC), summing to 7 s.", "Our DFT code, HSE06 single point with band energies, 3 runs (6 atoms, 75 k-points, light settings): from 73 s (bands at 20 k-points) to 1.9 min (bands at 28 k-points) on 16 vCPUs (AMD EPYC), summing to 4.6 min.", "BoltzTraP2, band interpolation and Boltzmann transport (6 atoms, 9 bands, 195 irreducible k-points): 6 s on 4 vCPUs (AMD EPYC).", "BoltzTraP2, band interpolation and search for valleys (6 atoms, 9 bands, 195 irreducible k-points): 3 s on 4 vCPUs (AMD EPYC).", "Together these used 76 vCPU-minutes."]}}